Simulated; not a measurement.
{"step": "SiI3N(CH3)2* → N(CH3)2* + SiI3*", "face": "TaSi₂(10-12)", "about": "Part of a network of reactions for the thermal atomic layer deposition of TaSi2 on itself. The slab was cut from the crystal at rev-vdW-DF2's lattice (a = 4.800, c = 6.586 Å), and is 7.6 Å thick, with its lowest 52% of atoms held and Si outermost. In rev-vdW-DF2 it had the lowest surface energy of 24 endings of 6 low-index faces that aren't polar, each in its smallest cell, at chemical potentials midway between those of the film's equilibria with its two neighbouring solids. In rev-vdW-DF2's tests of this slab with Cl, CO and an adatom, a finer k-mesh than the energies' moved an energy of adsorption by up to 0.009 eV (0.6%), a wider cell (where the site was the same) by 0.01 eV (0.7%), and more held layers by 0.06 eV (3.8%), where the percentages are of those energies' mean size.", "method": "Plane-wave PAW DFT in our DFT code. rev-vdW-DF2 made the structures and vibrations, from starts that learned potentials proposed, and r²SCAN+rVV10, optB88-vdW and RPBE are single points on those structures. optB88-vdW is close kin to rev-vdW-DF2, so their agreement shows little, and RPBE has no dispersion, so it binds large fragments too weakly. A star marks what is adsorbed. Each fragment is alone in its cell on a clean face, where a film that grows is crowded and rough. Energies are electronic, with no zero-point energy unless they say so. The slab is Ta27Si60, with its lowest 45 atoms held, in a cell of 1.53 nm² by 27.5 Å, with a dipole correction. Its k-mesh is 2×2 shifted for structures and 3×3 shifted for energies, which are extrapolated from a Gaussian smearing of 0.2 eV. Each energy had a search for lower electronic states. rev-vdW-DF2's also tested for a magnet, and the other methods have spin only where it found one. Wavenumbers are with the slab held still, so by the reduced mass the stretch of a bond to one of its atoms is too low, by up to about half where that atom is much the lighter. Reactants and products are each at their lowest found, and apart, from runs that aren't among those timed here. For a metal complex that any cycle doses, a whole silane, H2, O2, O3 and N2O, that is only among the forms in which it lands from the gas. Free molecules and solids were relaxed in rev-vdW-DF2 too, in cells and meshes of their own, and each method has one cutoff for them and the slab. Atoms count as bonded within 1.22 times the sum of their covalent radii plus 0.1 Å, and hollows of different stacking aren't told apart.", "search": "The learned potential PET-MAD began 36 scans and 80 guesses with the bonds half made, and refined the lowest. Another learned potential climbed from 32 copies of the lowest tops. DFT tried 3 of the lowest paths, and a lower one may exist. Moves between sites and conformers are taken to be faster than the step. One calculator jumped between all these structures, which is the likely cause of any warning on its trajectory's energy.", "known_errors": ["Against 15 barriers of small molecules on Ru, Rh, Ir and NiAl, derived from measurements (three are those of functionals that match molecular beams, one of them RPBE), the mean absolute error was 0.41 eV (46% of the mean size) in rev-vdW-DF2, 0.50 (55%) in r²SCAN+rVV10, 0.35 (39%) in optB88-vdW and 0.16 (18%) in RPBE. On average rev-vdW-DF2 put the 7 from the gas 0.56 eV (77%) too low, the 5 splittings on the surface 0.29 eV (31%) too low and the 3 recombinations 0.28 eV (22%) too high. In rev-vdW-DF2, 29 differences between them of over 0.2 eV (0.87 on average) were 58% off, and 86% had the right sign. So rev-vdW-DF2 missed our pass mark (0.2 eV and 25%, with differences under 50% off and 85% right in sign). RPBE met it. Trends between faces are barely tested. No measured case had a halogen, a precursor or a large ligand, or was on Mo or a silicide.", "A random 162 steps were searched again on PET-MAD alone, about three times as hard and from another seed. In rev-vdW-DF2 its top was over 0.1 eV lower (about 14% of a typical barrier) in 24, and that much higher in 11. Only 10 of the lower ones were converged saddles that lead to the products, and those were at most 0.5 eV lower.", "As a test of the program alone, VASP made r²SCAN+rVV10 single points on the same structures for 1099 steps of smaller fragments without spin. Its barriers differed from our DFT code's by a mean 0.004 eV (0.6% of their mean size), and by at most 0.03."], "outcome": "On the lowest proposed path DFT couldn't converge this step's saddle, so the barrier is only an estimate, which may be too high or too low. The top is no stationary point: DFT relaxed it with its reacting coordinates held where PET-MAD's path was highest, and with springs on any other bond within the adsorbate that was about to part. ", "reaction_energy_eV": {"rev-vdW-DF2": -1.34, "r²SCAN+rVV10": -1.33, "optB88-vdW": -1.25, "RPBE": -1.06, "range": "0.28 eV, 22% of their mean size (0.09 eV without RPBE)", "signs": "agree"}, "in_rev-vdW-DF2": {"apart": {"SiI3N(CH3)2*": "I to 1 Ta", "N(CH3)2*": "N to 1 Si and 1 Ta", "SiI3*": "Si to 1 Ta; I to 1 Si and 1 Ta"}, "at_the_top": {"bonds_to_the_slab_Å": {"N5–Si(s)": [2.18], "I12–Si(s)": [2.89], "I12–Ta(s)": [2.93]}, "own_bonds_Å": {"C1–N5": 1.49, "N5–C6": 1.49, "N5–Si10": 1.91, "Si10–I11": 2.48, "Si10–I12": 2.66, "Si10–I13": 2.52}, "bader_charge_e": -0.3, "bader_charges_e": {"C1": 0.25, "N5": -1.4, "C6": 0.26, "Si10": 1.41, "I11": -0.37, "I12": -0.26, "I13": -0.38}, "work_function_eV": {"clean": 4.94, "with_it": 4.38}, "d_band_centre_of_the_bonded_atoms_when_clean_eV": 0.62, "largest_move_of_a_slab_atom_Å": 0.22, "wavenumbers_cm-1": "12 26 31 41 45 51 54 80 99 107 168 170 205 248 250 298 331 358 395 434 499 847 983 1065 1086 1129 1190 1379 1403 1415 1428 1434 1446 2921 2924 2986 2989 3023 3038", "structure_Å": "C1 0.00 0.00 2.49; H2 0.10 -0.26 3.55; H3 0.33 -0.86 1.88; H4 -1.05 0.21 2.26; N5 0.85 1.18 2.17; C6 2.28 0.81 2.42; H7 2.55 -0.03 1.76; H8 2.40 0.50 3.47; H9 2.94 1.66 2.20; Si10 0.32 2.65 3.26; I11 1.93 4.49 2.77; I12 -2.01 3.15 2.09; I13 0.42 1.84 5.64; Si(s) 0.57 1.68 0.06; Ta(s) -1.21 3.45 -0.71; Si(s) -3.63 2.25 -0.13"}}, "notes": ["SiI3N(CH3)2* is taken as it lands from the gas, with no full bond from its Si to the slab. A form with one may be much lower, and may be the one in which it lands on another face.", "Past the top further bonds part, to give N(CH3)2* + SiI2* + I*, so the path doesn't end at the equation's products, and any backward rate follows only from detailed balance.", "In RPBE the reactant lies above the free molecule at this structure, so that method's rates here mean little."], "run_times": ["a search for a fragment's poses with the learned potential PET-MAD (100 atoms): 828 s on 16 vCPUs (Intel Xeon).", "a search for a step's saddles with the learned potential PET-MAD (100 atoms): 4,055 s on 16 vCPUs (AMD EPYC).", "rev-vdW-DF2 search for a saddle and its ends in our DFT code, with the learned potential PET-MAD choosing the steps (100 atoms): 6,308 s on 16 vCPUs (AMD EPYC).", "rev-vdW-DF2 relaxation of a slab in our DFT code (87 atoms): 36 s on 16 vCPUs (AMD EPYC).", "rev-vdW-DF2 single point on a slab in our DFT code, with a search for lower electronic states, 3 runs (87 to 100 atoms): 43 to 1,067 s each on 16 vCPUs (AMD EPYC, Intel Xeon).", "r²SCAN+rVV10 single point on a slab in our DFT code, with a search for lower electronic states, 2 runs (87 to 100 atoms): 258 to 309 s each on 16 vCPUs (AMD EPYC).", "optB88-vdW single point on a slab in our DFT code, with a search for lower electronic states, 2 runs (87 to 100 atoms): 95 to 106 s each on 16 vCPUs (AMD EPYC).", "RPBE single point on a slab in our DFT code, with a search for lower electronic states, 2 runs (87 to 100 atoms): 67 to 100 s each on 16 vCPUs (AMD EPYC, Intel Xeon).", "searches for saddles and their ends with a learned potential, and not DFT (100 atoms): 25 s on one shared H100.", "rev-vdW-DF2 force constants of an adsorbate by finite differences in our DFT code, 3 runs (100 atoms): 520 to 705 s each on 16 vCPUs (AMD EPYC, Intel Xeon)."]}